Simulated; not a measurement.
{"formula": "Y2ScN3", "space_group": "P-3m1", "property": "relaxed structure and formation energy", "method": {"name": "r²SCAN", "program": "dft", "known_error": "On compounds other than oxides and halides in our tests, it missed measured formation enthalpies by 0.06 eV per atom and volumes by 1.6% on average. Its competing phases and elements may have used any of our builds. Put on one zero, their energies agreed within 0.13 meV per atom in nine of ten, but about one magnetic run in fifty ended in another state."}, "notes": ["A learned potential took the relaxation's first steps, and DFT finished it. No distortion of lower symmetry was looked for, except any that an order of spins or orbitals brings, so the crystal may be unstable against one.", "The hull is built from a list of measured and predicted phases of these elements, in the same method. Most of those were relaxed by a learned potential and then loosely by DFT, which in a few left the potential's cell as it was.", "In our tests the cohesive energies of 22 transition metals missed by 0.4 eV per atom on average, and a compound carries its elements' errors in proportion.", "A label such as N1 counts that element's sites, in the structure's order.", "The formation energy is relative to hcp Y (ferromagnetic in r²SCAN, unlike the real metal; the moments lower that metal by about 40 meV per Y atom), hcp Sc (ferromagnetic in r²SCAN, unlike the real metal; the moments lower that metal by about 40 meV per Sc atom) and N₂ molecules.", "Our list of phases has no other structure of this formula, so none was compared."], "caution": "Some of these results are doubtful; see the notes after them.", "values": {"formation_energy_eV_per_atom": -1.981, "energy_above_hull_meV_per_atom": 51, "cohesive_energy_eV_per_atom": 6.42, "band_gap_eV": 0.46, "gap_is_direct": false, "least_direct_gap_eV": 1.03, "density_g_per_cm3": 5.41, "volume_Å3_per_atom": 13.56, "magnetic_order": "none", "dimensions_of_bonding": 3, "is_polar": false, "nearest_neighbours_Å": {"Sc–N": 2.33, "Y–N": 2.41}, "neighbours": {"Y": "6 N (3 at 2.41 and 3 at 2.42 Å), 3 Sc at 3.33 Å and 9 Y (6 at 3.37 and 3 at 3.46 Å) [YN₆ octahedron]", "Sc": "6 N at 2.33 Å, 6 Y at 3.33 Å and 6 Sc at 3.37 Å [ScN₆ octahedron]", "N1": "6 Y at 2.42 Å", "N2": "3 Sc at 2.33 Å and 3 Y at 2.41 Å"}, "lowest_mixture_of_other_formulas": [{"formula": "YN", "space_group": "Fm-3m", "share_of_atoms": 0.667, "formation_energy_eV_per_atom": -1.959, "structure_is_from": "the Materials Project"}, {"formula": "ScN", "space_group": "Fm-3m", "share_of_atoms": 0.333, "formation_energy_eV_per_atom": -2.18, "structure_is_from": "the Materials Project"}], "energy_above_that_mixture_meV_per_atom": 51}, "structure": {"cell": {"a": 3.373, "c": 8.256}, "sites": [["Y", "2d", "1/3", "2/3", 0.3266], ["Sc", "1a", 0, 0, 0], ["N", "1b", 0, 0, 0.5], ["N", "2d", "1/3", "2/3", 0.8458]], "relaxed_in": "r²SCAN", "before_relaxation": {"source": "a calculated one from the Open Quantum Materials Database", "space_group": "P-3m1", "cell": {"a": 3.374, "c": 8.255}, "sites": [["Y", "2d", "1/3", "2/3", 0.3264], ["Sc", "1a", 0, 0, 0], ["N", "1b", 0, 0, 0.5], ["N", "2d", "1/3", "2/3", 0.8465]]}}, "notes_on_the_results": {"notes": ["With a gap as narrow as this crystal's, r²SCAN can put the wrong valley lowest, as it does in Ge.", "Through its 6 N, Y shares edges with 9 Y and 3 Sc, and corners with 3 Y (Y–N–Y 180°) and 3 Sc. Through its 6 N, Sc shares edges with 6 Y and 6 Sc, and corners with 6 Y.", "No moments survive from a start with parallel spins.", "The band gap is indirect, from Γ to M. The least direct gap lies at M.", "In r²SCAN, a gap as narrow as this crystal's is often half the real one, or less."]}, "run_times": {"relaxation_and_ground_state": ["The learned potential PET-MAD, first guess at the structure, which DFT may not use (6 atoms): 13 s on 4 vCPUs (Intel Xeon).", "r²SCAN single point, 3 runs (6 atoms): from 5 s (576 k-points) to 13 s (144 k-points, spin-polarised) on 4 vCPUs, summing to 26 s.", "r²SCAN relaxation (6 atoms, 243 k-points, 5 steps): 6 s on 4 vCPUs (Intel Xeon 6975P-C).", "r²SCAN single point with band energies, 2 runs (6 atoms, 243 k-points): 6 s (bands at 193 k-points) and 6 s (bands at 22 k-points) on 4 vCPUs.", "Together these used 3.8 vCPU-minutes."]}}